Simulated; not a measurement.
{"formula": "Ca3Mn2Cu2As4", "space_group": "P-3m1", "property": "refractive index and optical absorption", "method": {"name": "r²SCAN by independent particles, moved to HSE06's gap, without excitons, local fields, phonons or spin–orbit coupling", "program": "dft", "known_error": "We have no test on magnets, and in our tests on 54 other crystals with direct gaps over 1.2 eV, it missed the refractive index measured below the gap by 3% on average."}, "notes": ["In a magnet one shift for all transitions is crude, and those within an ion's own shell, which colour many such crystals, are missing.", "HSE06 can hold up moments and open a false gap in a compound that is really a metal, as many with one d electron or a mixed valence are.", "The onsets share the error of HSE06's gap. In our tests on 44 magnetic insulators of 3d metals, HSE06 missed the measured gap, mostly an edge of absorption, by 0.7 eV on average, and was usually too wide.", "The remaining notes are on the crystal's structure and ground state.", "A non-collinear magnetic order, of which none was calculated, may be lower.", "r²SCAN can choose the wrong magnetic order, or give one to a crystal that really has none."], "caution": "Some of these results are doubtful; see the notes after them.", "values": {"refractive_index_at_long_wavelengths": 3.23, "electronic_permittivity": 10.4, "refractive_index_at_589_nm": 4.0, "refractive_index_at_589_nm_by_polarisation": {"across c": 4.02, "along c": 3.98}, "birefringence_at_long_wavelengths": 0.135, "birefringence_at_589_nm": 0.034, "abbe_number": null, "onset_of_direct_absorption_at_1_per_μm_eV": 1.56, "onset_above_band_gap_eV": 1.05, "onset_of_direct_absorption_at_10_per_μm_eV": 2.2, "direct_absorption_at_589_nm_per_μm": 8.0, "efficiency_of_an_ideal_solar_cell_0.5_μm_thick_by_direct_absorption_percent": 5.6}, "structure": {"cell": {"a": 4.181, "c": 14.942}, "sites": [["Ca", "1a", 0, 0, 0], ["Ca", "2c", 0, 0, 0.2652], ["Mn", "2d", "1/3", "2/3", 0.4447], ["Cu", "2d", "1/3", "2/3", 0.8662], ["As", "2d", "1/3", "2/3", 0.1324], ["As", "2d", "1/3", "2/3", 0.6134]], "relaxed_in": "r²SCAN", "starting_structure": "a calculated one from the Alexandria database"}, "ground_state": {"method": "r²SCAN", "program": "dft", "energy_above_hull_meV_per_atom": 1, "magnetic_order": "antiferromagnetic"}, "notes_on_the_results": {"notes": ["Every transition is moved up by 0.54 eV, which makes the least direct gap 1.53 eV, as in HSE06. The band gap in HSE06 is 0.51 eV, and without phonons nothing is absorbed between the two.", "The transition across r²SCAN's least direct gap, at Γ, is weak: its Kane energy 2|p|²/m is 0.22 eV, as a mean over polarisations (0.00 across c and 0.65 along c). Several states lie at each end, and the Kane energy is summed over those at one end. The first transition at that point whose mean Kane energy is 1 eV or more lies 0.14 eV higher.", "The polarisations' onsets lie close together: their spread, from where one reaches 1 per μm to where all do, is 0.02 eV.", "Up to 9 eV, the mean ε₂, smoothed by 0.1 eV, has a peak of 15 at 3.4 eV.", "Light of 589 nm lies above the direct gap, so the index there is the real part of a complex one, which we haven't tested and which can change fast with the wavelength. The mean index rises by 0.3382 from 656 to 486 nm, for an Abbe number of 8.9, which doesn't count, since the crystal absorbs at or near those wavelengths.", "Sunlight (AM1.5G) offers 66.5 mA/cm² above the band gap of 0.51 eV, of which a film 500 nm thick on a mirror, with no reflection at its front, absorbs 26.6 by direct transitions. With only the radiative loss of a perfect absorber with that gap, a film's efficiency would be 5.6%. With so indirect a gap a real film also absorbs with a phonon's help, as silicon does, and could be far more efficient.", "The remaining notes are on the crystal's structure and ground state.", "Calculated moments can open a gap as narrow as this crystal's in one that is really a metal, as r²SCAN's do in TaSe₂, though a real gap may also be wider."]}, "run_times": {"this_property": ["HSE06 single point with band energies (11 atoms, 36 k-points, bands at 2 k-points, spin-polarised): 70 s on 16 vCPUs (AMD EPYC).", "HSE06 single point (11 atoms, 36 k-points, spin-polarised): 30 s on 16 vCPUs (AMD EPYC).", "r²SCAN single point with independent-particle optics (11 atoms, 576 k-points, 148 bands, k·p interpolation between the k-points, spin-polarised): 84 s on 16 vCPUs (AMD EPYC).", "r²SCAN single point with independent-particle optics (11 atoms, 576 k-points, 1 k-point for the optics, 41 empty bands, spin-polarised): 80 s on 16 vCPUs (AMD EPYC).", "Together these used 70 vCPU-minutes."]}}